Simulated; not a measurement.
{"formula": "Ca3Sc2Si3O12", "space_group": "Ia-3d", "property": "Raman spectrum", "method": {"name": "harmonic modes at Γ, from force constants, Born charges and Raman tensors by perturbation theory in r²SCAN, with Placzek's formula for a powder's areas at 532 nm and 300 K, off resonance", "program": "The DFT code, with our own scripts for the modes, their symmetries and their areas", "known_error": "In our tests on 40 insulators, half of 110 measured Raman lines were met within 1.4%, and nine in ten within 7%; the line of largest area was the one that is measured strongest in 8 of 10 crystals (whose spectra we took from memory), and no efficiency was set against a measured one."}, "notes": ["Strongest means of largest area. Widths aren't calculated, and a narrow line may stand taller.", "Only a few kinds of bond are examined in naming a mode's motion, so it may also stretch others.", "The remaining notes are on the crystal's structure and ground state.", "The gap in r²SCAN is typically 20 to 30% too narrow, by our tests."], "caution": "Some of these results are doubtful; see the notes after them.", "structure": {"cell": {"a": 12.242}, "sites": [["Ca", "24c", 0.125, 0, 0.25], ["Sc", "16a", 0, 0, 0], ["Si", "24d", 0.375, 0, 0.25], ["O", "96h", 0.0402, 0.0504, 0.6586]], "relaxed_in": "r²SCAN", "starting_structure": "a measured one from the Crystallography Open Database"}, "values": {"lines_allowed_by_symmetry": 25, "strongest_line_cm-1": 375, "strongest_line_percent_of_area": 20, "strongest_line_efficiency_1e-9_per_cm_per_sr": 23, "total_efficiency_1e-9_per_cm_per_sr": 110, "lines": [{"frequency_cm-1": 165, "symmetry": "T2g", "area_percent_of_strongest": 3, "kinetic_energy_and_motion": "Ca 92%"}, {"frequency_cm-1": 172, "symmetry": "Eg", "area_percent_of_strongest": 2, "kinetic_energy_and_motion": "Ca 43%, O 36%, Si 21%; shifts SiO₄ groups"}, {"frequency_cm-1": 217, "symmetry": "T2g", "area_percent_of_strongest": 4, "kinetic_energy_and_motion": "O 67%, Si 21%; shifts SiO₄ groups"}, {"frequency_cm-1": 225, "symmetry": "T2g", "area_percent_of_strongest": 21, "kinetic_energy_and_motion": "O 58%, Ca 27%"}, {"frequency_cm-1": 253, "symmetry": "T2g", "area_percent_of_strongest": 11, "kinetic_energy_and_motion": "Ca 56%, O 31%"}, {"frequency_cm-1": 305, "symmetry": "Eg", "area_percent_of_strongest": 3, "kinetic_energy_and_motion": "O 99%; turns SiO₄ groups"}, {"frequency_cm-1": 308, "symmetry": "T2g", "area_percent_of_strongest": "<1", "kinetic_energy_and_motion": "O 57%, Si 38%; shifts SiO₄ groups"}, {"frequency_cm-1": 319, "symmetry": "T2g", "area_percent_of_strongest": 25, "kinetic_energy_and_motion": "O 79%, Si 19%"}, {"frequency_cm-1": 325, "symmetry": "Eg", "area_percent_of_strongest": 26, "kinetic_energy_and_motion": "Ca 51%, O 42%"}, {"frequency_cm-1": 356, "symmetry": "T2g", "area_percent_of_strongest": 10, "kinetic_energy_and_motion": "O 94%; turns SiO₄ groups"}, {"frequency_cm-1": 373, "symmetry": "A1g", "area_percent_of_strongest": 90, "kinetic_energy_and_motion": "O 100%; turns SiO₄ groups"}, {"frequency_cm-1": 375, "symmetry": "Eg", "area_percent_of_strongest": 100, "kinetic_energy_and_motion": "O 98%; bends SiO₄ groups"}, {"frequency_cm-1": 443, "symmetry": "T2g", "area_percent_of_strongest": "<1", "kinetic_energy_and_motion": "O 95%; bends SiO₄ groups"}, {"frequency_cm-1": 485, "symmetry": "Eg", "area_percent_of_strongest": 14, "kinetic_energy_and_motion": "O 99%; bends SiO₄ groups"}, {"frequency_cm-1": 500, "symmetry": "T2g", "area_percent_of_strongest": "<1", "kinetic_energy_and_motion": "O 73%, Si 26%; bends SiO₄ groups"}, {"frequency_cm-1": 504, "symmetry": "A1g", "area_percent_of_strongest": 19, "kinetic_energy_and_motion": "O 100%; bends SiO₄ groups"}, {"frequency_cm-1": 551, "symmetry": "T2g", "area_percent_of_strongest": 11, "kinetic_energy_and_motion": "O 89%; bends SiO₄ groups"}, {"frequency_cm-1": 582, "symmetry": "Eg", "area_percent_of_strongest": 3, "kinetic_energy_and_motion": "O 74%, Si 24%; bends SiO₄ groups"}, {"frequency_cm-1": 603, "symmetry": "T2g", "area_percent_of_strongest": "<1", "kinetic_energy_and_motion": "O 79%, Si 20%; bends SiO₄ groups"}, {"frequency_cm-1": 835, "symmetry": "T2g", "area_percent_of_strongest": 35, "kinetic_energy_and_motion": "O 57%, Si 43%; stretches Si–O antisymmetrically"}, {"frequency_cm-1": 836, "symmetry": "Eg", "area_percent_of_strongest": 1, "kinetic_energy_and_motion": "O 100%; stretches Si–O symmetrically"}, {"frequency_cm-1": 860, "symmetry": "T2g", "area_percent_of_strongest": 12, "kinetic_energy_and_motion": "O 57%, Si 43%; stretches Si–O antisymmetrically"}, {"frequency_cm-1": 866, "symmetry": "A1g", "area_percent_of_strongest": 44, "kinetic_energy_and_motion": "O 100%; stretches Si–O symmetrically"}, {"frequency_cm-1": 894, "symmetry": "Eg", "area_percent_of_strongest": 58, "kinetic_energy_and_motion": "O 53%, Si 46%; stretches Si–O antisymmetrically"}, {"frequency_cm-1": 994, "symmetry": "T2g", "area_percent_of_strongest": "<1", "kinetic_energy_and_motion": "O 59%, Si 41%; stretches Si–O antisymmetrically"}], "optical_modes_by_where_symmetry_allows_them": {"Raman": "3A1g + 8Eg + 14T2g", "infrared": "17T1u", "neither Raman nor infrared": "5A1u + 5A2g + 5A2u + 10Eu + 14T1g + 16T2u"}, "mean_electronic_permittivity": 3.33}, "ground_state": {"method": "r²SCAN", "program": "dft", "energy_above_hull_meV_per_atom": 0, "magnetic_order": "none"}, "notes_on_the_results": {"notes": ["The line at 373 cm⁻¹ is 90% as strong as the strongest, so a small error could make them change places.", "A separate calculation of its harmonic spectrum, by frozen waves, found no imaginary mode at its own wavevectors."]}, "run_times": {"this_property": ["r²SCAN DFPT Γ-point phonons, permittivity and Born charges with their ground state (80 atoms, 3×3×3 k-mesh, further k-points of its own for the field's response): 5.2 min on 16 vCPUs (AMD EPYC).", "r²SCAN DFPT Raman tensors and χ⁽²⁾ with their ground state (80 atoms, 2×2×2 k-mesh, further k-points of its own for the field's response): 2.8 min on 16 vCPUs (AMD EPYC).", "Together these used 2.1 vCPU-hours."]}}